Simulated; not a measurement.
{"formula": "C10H16CaCuO10", "space_group": "P-1", "property": "relaxed structure and formation energy", "method": {"name": "r²SCAN+rVV10", "program": "dft", "known_error": "On molecular and organic crystals with hydrogen in our tests, none with a Hubbard U, it put 14 formation energies 0.1 eV per atom below their measured enthalpies, and made volumes 5% too small, on average. Its competing phases and elements may have used any of our builds. Put on one zero, their energies agreed within 0.13 meV per atom in nine of ten, but about one magnetic run in fifty ended in another state."}, "notes": ["The hull is built from a list of measured and predicted phases of these elements, in the same method. Most of those were relaxed by a learned potential and then loosely by DFT, which in a few left the potential's cell as it was.", "In our tests the cohesive energies of 22 transition metals missed by 0.4 eV per atom on average, and a compound carries its elements' errors in proportion.", "The formation energy leaves out zero-point energy, which matters with so much hydrogen.", "An organic compound can lie far above the hull and still keep, since its bonds change only over high barriers.", "The groups are judged by their atoms' distances, and leave out bonds to metals.", "A label such as H1 counts that element's sites, in the structure's order.", "Our list of phases has no other structure of this formula, so none was compared.", "r²SCAN binds monovalent Cu in oxides too weakly against divalent Cu and the metal, by about 0.1 eV for each Cu atom in our test against measurement. So it makes Cu₂O unstable against CuO and Cu, though the real one is stable.", "Without a U, the gap in r²SCAN+rVV10 of a compound with moments on an open d shell can be several times too narrow.", "r²SCAN+rVV10 can choose the wrong magnetic order, or give one to a crystal that really has none."], "caution": "Some of these results are doubtful; see the notes after them.", "values": {"formation_energy_eV_per_atom": -0.817, "energy_above_hull_meV_per_atom": 120, "cohesive_energy_eV_per_atom": 4.75, "band_gap_eV": 1.85, "gap_is_direct": false, "least_direct_gap_eV": 2.51, "density_g_per_cm3": 1.88, "volume_Å3_per_atom": 9.27, "magnetic_order": "ferromagnetic", "kind_of_order_is_decided_in_this_method": false, "net_moment_μB_per_formula_unit": 1.0, "covalent_groups_of_non_metals_per_formula_unit": {"H2O": 2, "C5H6O4": 2}, "dimensions_of_bonding": 2, "is_polar": false, "nearest_neighbours_Å": {"H–O": 0.97, "H–C": 1.09, "C–O": 1.23, "C–C": 1.52, "Cu–O": 1.91, "Ca–O": 2.33}, "neighbours": {"Ca": "8 O at 2.33 to 2.67 Å", "Cu": "4 O (1 at 1.91 and 3 at 1.92 Å) [CuO₄ square]", "H1, H2, H3 and H4": "1 O at 0.97 to 0.98 Å, facing 1 O at 1.80 to 1.96 Å (O–H···O 152 to 173°)", "H5, H6, H7, H8, H9, H10, H11, H12, H13, H14, H15 and H16": "1 C at 1.09 Å", "C1, C2, C3 and C4": "2 O at 1.23 to 1.29 Å (120 to 123° apart) and 1 C at 1.53 Å", "C5 and C7": "4 C at 1.52 to 1.54 Å", "C6, C8, C9 and C10": "3 H at 1.09 Å and 1 C at 1.52 to 1.54 Å", "O1 and O2": "2 H at 0.97 to 0.98 Å (104 to 105° apart) and 1 Ca at 2.38 to 2.39 Å", "O3, O4, O8 and O10": "1 C at 1.23 to 1.24 Å and 1 Ca at 2.33 to 2.48 Å", "O5 and O9": "1 C at 1.29 Å, 1 Cu at 1.92 Å (C–O–Cu 127°) and 1 Ca at 2.66 to 2.67 Å", "O6 and O7": "1 C at 1.29 Å and 1 Cu at 1.91 to 1.92 Å (C–O–Cu 124°)"}, "shortest_distances_of_other_pairs_Å": {"Ca–C": 2.95}, "lowest_mixture_of_other_formulas": [{"formula": "CaCO3·6H2O", "space_group": "C2/c", "share_of_atoms": 0.605, "formation_energy_eV_per_atom": -1.38, "structure_is_from": "the Materials Project"}, {"formula": "C", "share_of_atoms": 0.224}, {"formula": "H2O", "space_group": "R-3", "share_of_atoms": 0.079, "formation_energy_eV_per_atom": -1.067, "structure_is_from": "the Materials Project"}, {"formula": "CH4", "space_group": "I-43m", "share_of_atoms": 0.066, "formation_energy_eV_per_atom": -0.258, "structure_is_from": "the Materials Project"}, {"formula": "Cu", "share_of_atoms": 0.026}], "energy_above_that_mixture_meV_per_atom": 120}, "structure": {"cell": {"a": 8.713, "b": 9.526, "c": 9.571, "alpha": 79.26, "beta": 67.62, "gamma": 74.51}, "sites": [["Ca", "2i", -0.0031, 0.2461, 0.2441], ["Cu", "2i", 0.1818, 0.1179, 0.7903], ["H", "2i", 0.1388, 0.8889, 0.4194], ["H", "2i", 0.1504, 0.9732, 0.5364], ["H", "2i", 0.1562, 0.5048, 0.0401], ["H", "2i", 0.1645, 0.3811, 0.953], ["H", "2i", 0.2414, 0.5247, 0.3698], ["H", "2i", 0.1815, 0.7025, 0.2021], ["H", "2i", 0.4254, 0.3996, 0.2717], ["H", "2i", 0.4367, 0.5117, 0.3933], ["H", "2i", 0.3792, 0.6154, 0.0767], ["H", "2i", 0.3724, 0.737, 0.1993], ["H", "2i", 0.4586, 0.1497, 0.6197], ["H", "2i", 0.4828, 0.9542, 0.8207], ["H", "2i", 0.4512, 0.1269, 0.023], ["H", "2i", 0.4467, 0.238, 0.1515], ["H", "2i", 0.4564, 0.8315, 0.5805], ["H", "2i", 0.4325, 0.7093, 0.4779], ["C", "2i", 0.2036, 0.2433, 0.491], ["C", "2i", 0.217, 0.4063, 0.659], ["C", "2i", 0.2131, 0.8146, 0.9073], ["C", "2i", 0.2071, 0.9866, 0.08], ["C", "2i", 0.3146, 0.3338, 0.5103], ["C", "2i", 0.3566, 0.4497, 0.378], ["C", "2i", 0.3004, 0.8432, 0.0076], ["C", "2i", 0.3087, 0.7166, 0.129], ["C", "2i", 0.4799, 0.2293, 0.5196], ["C", "2i", 0.482, 0.8603, 0.9059], ["O", "2i", 0.1446, 0.8768, 0.5202], ["O", "2i", 0.1601, 0.4007, 0.0514], ["O", "2i", 0.1644, 0.2685, 0.3763], ["O", "2i", 0.1757, 0.6946, 0.9214], ["O", "2i", 0.1718, 0.1037, -0.0039], ["O", "2i", 0.1696, 0.3227, 0.7827], ["O", "2i", 0.1592, 0.1398, 0.5951], ["O", "2i", 0.1881, 0.5406, 0.6572], ["O", "2i", 0.1819, 0.9144, 0.8047], ["O", "2i", 0.1707, 0.9926, 0.2176]], "relaxed_in": "r²SCAN+rVV10", "before_relaxation": {"source": "a measured one from the Crystallography Open Database", "space_group": "P-1", "cell": {"a": 9.011, "b": 9.605, "c": 9.625, "alpha": 79.95, "beta": 72.14, "gamma": 71.4}, "sites": [["Ca", "2i", 0.0014, 0.2411, 0.24], ["Cu", "2i", 0.1811, 0.1068, 0.7975], ["H", "2i", 0.1323, 0.8727, 0.4464], ["H", "2i", 0.1445, 0.9347, 0.5647], ["H", "2i", 0.146, 0.4801, 0.0618], ["H", "2i", 0.1837, 0.3606, 0.9771], ["H", "2i", 0.193, 0.5222, 0.4132], ["H", "2i", 0.2335, 0.6982, 0.1908], ["H", "2i", 0.3292, 0.409, 0.3097], ["H", "2i", 0.3763, 0.4979, 0.4034], ["H", "2i", 0.3882, 0.6135, 0.0769], ["H", "2i", 0.4042, 0.7158, 0.1786], ["H", "2i", 0.4516, 0.1563, 0.6142], ["H", "2i", 0.456, 0.9369, 0.8454], ["H", "2i", 0.4627, 0.1365, 0.0272], ["H", "2i", 0.4657, 0.2341, 0.1404], ["H", "2i", 0.4784, 0.8096, 0.5544], ["H", "2i", 0.4819, 0.7062, 0.4435], ["C", "2i", 0.1996, 0.229, 0.4991], ["C", "2i", 0.2017, 0.3968, 0.6745], ["C", "2i", 0.212, 0.8066, 0.9139], ["C", "2i", 0.2128, 0.9766, 0.084], ["C", "2i", 0.289, 0.3295, 0.5258], ["C", "2i", 0.2977, 0.4508, 0.4016], ["C", "2i", 0.3101, 0.8313, 0.0119], ["C", "2i", 0.3364, 0.7031, 0.1247], ["C", "2i", 0.4617, 0.2333, 0.5366], ["C", "2i", 0.4751, 0.8513, 0.913], ["O", "2i", 0.146, 0.858, 0.5322], ["O", "2i", 0.1532, 0.3895, 0.0625], ["O", "2i", 0.1612, 0.2436, 0.387], ["O", "2i", 0.1657, 0.6939, 0.9324], ["O", "2i", 0.1702, 0.095, 0.0012], ["O", "2i", 0.1695, 0.3098, 0.7901], ["O", "2i", 0.1725, 0.1245, 0.601], ["O", "2i", 0.1731, 0.5297, 0.6765], ["O", "2i", 0.1781, 0.904, 0.8127], ["O", "2i", 0.1846, 0.9778, 0.2163]]}}, "measured": ["Measured at 294 K: a = 9.011 Å, b = 9.605 Å, c = 9.625 Å, α = 79.95°, β = 72.14° and γ = 71.40° (Guo and Wang, Acta Crystallographica C, 2010; COD 2017728). The relaxed volume is 5.9% smaller. In the measured cell, the relaxed fractional coordinates put the farthest atom 0.81 Å from its measured place."], "notes_on_the_results": {"notes": ["DFT reaches this structure both by itself and after a learned potential has taken the relaxation's first steps. No distortion of lower symmetry was looked for, except any that an order of spins or orbitals brings, so the crystal may be unstable against one.", "The lowest orders that were compared lie within 1 meV per magnetic atom of each other, so in this method the crystal would order only below about 10 K, if at all, unless other pairs of spins couple more strongly.", "The crystal's relaxation moved far from the starting structure.", "Its volume ends 6% smaller than in the measured structure from which it began. The calculation leaves out thermal and zero-point expansion.", "Through its 8 O, Ca shares corners with 2 Cu. Through its 4 O, Cu shares corners with 2 Ca. That count leaves out C.", "The strongest bonds, judged by their lengths, form layers, and the shortest contact between those is H–H at 2.02 Å. Between atoms other than H it is C–O at 3.05 Å.", "The formation energy is relative to fcc Ca, fcc Cu, H₂ molecules, graphite and O₂ molecules.", "The magnetic order is undecided, since the lowest states are too close to rank with confidence.", "The band gap runs from the top of the valence bands at Γ in the majority spin to the bottom of the conduction bands at a point near k = (0.35, −0.28, 0.32) in the other. The least direct gap within one spin lies at Γ. Here k is in the reciprocal axes of the conventional cell."]}, "run_times": {"relaxation_and_ground_state": ["The learned potential PET-MAD, first guess at the structure, which DFT may not use (76 atoms): 50 s on 4 vCPUs (AMD EPYC).", "r²SCAN+rVV10 single point, 32 runs: from 10 s (76 atoms, 12 k-points, light settings) to 60 s (76 atoms, 36 k-points, spin-polarised, light settings) on 16 vCPUs (AMD EPYC), summing to 13 min.", "r²SCAN+rVV10 relaxation, 9 runs (76 atoms, spin-polarised): from 20 s (12 k-points, 2 steps) to 5.0 min (18 k-points, 20 steps) on 16 vCPUs (AMD EPYC), summing to 16 min.", "r²SCAN+rVV10 single point with band energies, 2 runs (76 atoms, 75 k-points, spin-polarised): 91 s (bands at 30 k-points) and 1.9 min (bands at 70 k-points) on 16 vCPUs (AMD EPYC).", "Together these used 8.9 vCPU-hours."]}}